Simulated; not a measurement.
{"formula": "SrPd3O4", "space_group": "Pm-3n", "property": "Seebeck coefficient against doping and temperature", "of": {"carriers": "holes"}, "method": {"name": "Boltzmann equation at a constant relaxation time, on r²SCAN's bands with spin–orbit coupling", "program": "The DFT code and BoltzTraP2 26.3.1", "known_error": "In our tests on six undoped semimetals at 300 K, it had the wrong sign in four, and missed the measured coefficients by 9 to 177 μV/K. In later tests with the DFT code on ScAs and WSi₂, whose bands overlap by over 1 eV, it had the right signs, and missed their small coefficients by up to 7 μV/K. In our tests on 18 doped crystals with gaps under 1 eV in r²SCAN, it missed 76 measured coefficients by 24 μV/K in the median, and nine in ten by under 100."}, "notes": ["BoltzTraP2 interpolated the bands from 155 k-points that symmetry leaves distinct, and misses further points near the edges by about 3 meV.", "Each mass is that of one parabolic band with as many holes and the same conductivity or Seebeck coefficient. Those are of the holes alone, and count the undoped crystal's own among them.", "While one sign of carrier conducts, the coefficient depends on how the relaxation time changes with energy, and not on its length. The second set of values has scattering in proportion to the density of states, which in doped crystals missed measurements by more, nearly always falling short, and sometimes had the wrong sign. Among undoped semimetals it had the measured sign in CoSi, NbP, NbAs, TaAs and ScAs, but on r²SCAN's bands not in Fe₂VAl.", "Doping only moves the Fermi level in the static crystal's bands, which is crude at 10²¹ per cm³. Phonon drag and polarons are left out, and whether the crystal can be so doped or so heated isn't calculated."], "caution": "Some of these results are doubtful; see the notes after them.", "structure": {"cell": {"a": 5.844}, "sites": [["Sr", "2a", 0, 0, 0], ["Pd", "6c", 0.25, 0, 0.5], ["O", "8e", 0.25, 0.25, 0.25]], "relaxed_in": "r²SCAN", "starting_structure": "a measured one from the Crystallography Open Database"}, "values": {"net_doping_per_cm3": [1e+18, 1e+19, 1e+20, 1e+21], "seebeck_coefficient_microvolt_per_K": {"300 K": [-11, -9, 18, 72], "600 K": [17, 18, 30, 92], "900 K": [23, 24, 31, 81]}, "seebeck_coefficient_with_scattering_by_density_of_states_microvolt_per_K": {"300 K": [4, 6, 24, 32], "600 K": [-46, -45, -35, 25], "900 K": [-63, -63, -59, -12]}, "conductivity_over_relaxation_time_1e18_per_ohm_m_s": {"300 K": [13, 13, 13, 34], "600 K": [24, 24, 24, 36], "900 K": [34, 34, 34, 41]}, "undoped_seebeck_coefficient_microvolt_per_K": {"300 K": -11, "600 K": 17, "900 K": 23}, "undoped_seebeck_coefficient_with_scattering_by_density_of_states_microvolt_per_K": {"300 K": 4, "600 K": -46, "900 K": -63}, "undoped_conductivity_over_relaxation_time_1e18_per_ohm_m_s": {"300 K": 13, "600 K": 24, "900 K": 34}, "undoped_carriers_of_each_sign_per_cm3": {"300 K": 1.9e+20, "600 K": 3.9e+20, "900 K": 6.2e+20}, "fermi_level_below_the_valence_band_top_eV": {"300 K": [0.05, 0.05, 0.06, 0.15], "600 K": [0.05, 0.05, 0.05, 0.13], "900 K": [0.03, 0.04, 0.04, 0.11]}, "conductivity_mass_in_electron_masses": {"300 K": [0.8, 0.8, 0.79, 0.83], "600 K": [0.87, 0.88, 0.88, 0.94], "900 K": [1.0, 1.0, 1.0, 1.1]}, "seebeck_mass_in_electron_masses": {"300 K": [2.5, 2.5, 2.6, 2.6], "600 K": [2.6, 2.6, 2.6, 2.6], "900 K": [2.6, 2.6, 2.6, 2.6]}, "highest_power_factor_over_relaxation_time_1e10_W_per_m_K2_s": {"300 K": 18, "600 K": 30, "900 K": 27}, "doping_at_that_power_factor_per_cm3": {"300 K": 9e+20, "600 K": 1e+21, "900 K": 1e+21}, "seebeck_coefficient_at_that_power_factor_microvolt_per_K": {"300 K": 76, "600 K": 92, "900 K": 81}, "overlap_of_these_bands_eV": 0.06}, "ground_state": {"method": "r²SCAN", "program": "dft", "energy_above_hull_meV_per_atom": 0, "magnetic_order": "none"}, "notes_on_the_results": {"notes": ["The undoped crystal's own electrons and holes change the coefficient by 10 μV/K or more up to 10²⁰ per cm³ at 300 K, up to 10²¹ at 600 K and up to 10²¹ at 900 K, and the second set's often at heavier doping and lower temperature too. Those values, of which some even have their sign reversed, hang on the overlap, and on giving electrons and holes the same relaxation time. r²SCAN can close a real gap.", "The bands have an overlap of 0.06 eV, against an overlap of 0.10 eV without spin–orbit coupling. A narrow gap or an overlap can change much with the method, and these results with it.", "Within 0.3 eV of their top, the valence bands have maxima at Γ (one valley, shared by 2 bands), at a point near k = (0.35, 0, 0) (6 valleys, 0.06 eV lower) and at a point near k = (0.33, 0, 0) (6 valleys, 0.10 eV lower). Here k is in the reciprocal axes of the conventional cell. Valleys with a barrier of under 15 meV between them count as one.", "If the real crystal has a gap, even HSE06 may leave it too narrow or closed, since the structure was relaxed without one, which can move the bonds that set it.", "The undoped values hang on the overlap, and the coefficient above all on the assumption that electrons and holes have the same relaxation time. At 300, 600 and 900 K the two sets disagree even in its sign, so the bands alone don't settle it.", "The highest power factor is sought among the dopings of 10¹⁷ to 10²¹ per cm³ that give the coefficient the carriers' own sign, and leave the Fermi level within 0.5 eV of the overlap. At 600 and 900 K it is still rising at one of those limits. At 300, 600 and 900 K its coefficient is under 100 μV/K in size, so the carriers' own conduction of heat would leave a poor thermoelectric.", "The remaining notes are on the crystal's structure and ground state.", "The ground state's bands, in r²SCAN, touch or overlap only slightly, and that functional can close a real gap."]}, "run_times": {"this_property": ["r²SCAN+SOC single point with band energies, 3 runs (16 atoms, 256 k-points): from 19 s (bands at 19 k-points) to 34 s (bands at 99 k-points) on 16 vCPUs (AMD EPYC), summing to 81 s.", "BoltzTraP2, band interpolation and Boltzmann transport (16 atoms, 15 bands, 155 irreducible k-points): 6 s on 4 vCPUs (AMD EPYC).", "BoltzTraP2, band interpolation and search for valleys (16 atoms, 15 bands, 155 irreducible k-points): 3 s on 4 vCPUs (AMD EPYC).", "Together these used 22 vCPU-minutes."]}}